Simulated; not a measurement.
{"formula": "WS2", "space_group": "P-6m2", "property": "effective masses", "method": {"name": "r²SCAN+rVV10 without spin–orbit coupling or phonons, as the bare bands' conductivity masses, averaged over each edge's carriers at 300 K", "program": "The DFT code and BoltzTraP2 26.3.1", "known_error": "In our tests against HSE06 with spin–orbit coupling, r²SCAN's mean masses were 8% off for the electrons of 12 semiconductors and 13% off for the holes of nine, which were mostly too light."}, "notes": ["A carrier's mass is the harmonic mean over directions.", "The distance to the next band is the least at one k-point, among the states within 0.1 eV of the edge.", "Spin–orbit coupling on its heavy atoms can change the masses markedly.", "Coordinates of k are in the reciprocal axes of the conventional cell.", "The remaining notes are on the crystal's structure and ground state.", "The gap in r²SCAN+rVV10 is typically 20 to 30% too narrow, by our tests.", "With spin–orbit coupling a gap in r²SCAN+rVV10 is usually too narrow, so it needn't be nearer the real one than the gap without."], "caution": "Some of these results are doubtful; see the notes after them.", "structure": {"cell": {"a": 3.168, "c": 6.833}, "sites": [["W", "1a", 0, 0, 0], ["S", "2h", "1/3", "2/3", 0.2288]], "relaxed_in": "r²SCAN+rVV10", "starting_structure": "a calculated one from the Alexandria database"}, "values": {"electron_mass_mₑ": 0.65, "electron_masses_by_direction_mₑ": {"in the ab plane": 0.62, "along c": 0.72}, "electron_density_of_states_mass_mₑ": 2.3, "effective_density_of_conduction_states_at_300_K_per_cm3": 8.9e+19, "conduction_bottom_at": "near k = (0.17, 0.17, 0)", "distance_to_the_next_conduction_band_eV": 0.79, "hole_mass_mₑ": 0.88, "hole_masses_by_direction_mₑ": {"in the ab plane": 1.1, "along c": 0.64}, "hole_density_of_states_mass_mₑ": 0.91, "effective_density_of_valence_states_at_300_K_per_cm3": 2.2e+19, "valence_top_at": "A", "distance_to_the_next_valence_band_eV": 2.02}, "measured": ["Measured on WS2 (single-layer 2H, P63/mmc): hole mass 0.45 m_e (monolayer, doped, 85 K, ARPES).", "Measured on WS2 (single layer, P63/mmc): hole mass 0.39 m_e (monolayer, film, 300 K, parabolic fit of ARPES bands).", "Measured on WS2 (single layer, P63/mmc): hole mass 0.4 m_e (monolayer, film, 110 K, ARPES)."], "ground_state": {"method": "r²SCAN+rVV10", "program": "dft", "energy_above_hull_meV_per_atom": 24, "magnetic_order": "none"}, "notes_on_the_results": {"notes": ["HSE06 puts the conduction bottom at K, so the electrons' masses may differ from these.", "The remaining notes are on the crystal's structure and ground state.", "The crystal lies 24 meV per atom above another structure of this formula, a measured one (COD 9012191) in space group P6_3/mmc."]}, "run_times": {"this_property": ["r²SCAN+rVV10 single point with band energies, 6 runs (3 atoms, 196 k-points): from 5 s (bands at 1 k-point) to 9 s (bands at 320 k-points) on 4 vCPUs (AMD EPYC), summing to 45 s.", "BoltzTraP2, band interpolation and Boltzmann transport (3 atoms, 2 bands, 498 irreducible k-points): 12 s on 4 vCPUs (AMD EPYC).", "Together these used 3.8 vCPU-minutes."]}}